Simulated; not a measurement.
{"formula": "Co2FeSi", "space_group": "P4/mmm", "property": "orbital make-up of the electronic states", "method": {"name": "r²SCAN, with Löwdin's projections of the states", "program": "our DFT code", "known_error": "In our tests on 61 crystals, our DFT code and VASP agreed within 0.05 eV on a centre and 1 point on a share nine times in ten, but another choice of orbitals often changes a share by 10 to 60% of itself, and typically moves a centre by 0.1 eV, or by 0.3 for an early metal's d and 0.7 for a metal's p."}, "notes": ["Our DFT code projects the states on free atoms' orbitals, made orthogonal by Löwdin's method, and our own script averages over energy, so counts and shares are approximate.", "A shell's centre is the mean energy of the middle 80% of its filled states, over all its element's atoms, and its marks are the means around their 10% and 90% points. Its count includes its share of the bonds, so a formally empty shell has one too.", "Energies are from the Fermi level, and states are counted down to −12 eV, or −17 for Si 3p. A shell may have gaps between its marks, so its centre is a mean and needn't be a level. Weight in a distant band can pull a mark far out, and the centre too.", "Densities of states are of both spins, and are converged to about 5%, except beside narrow peaks and in dips. Those at the Fermi level are averaged over about 0.1 eV, so beside a steep edge they take in its tail.", "The rest of the states lies in shells that aren't named, such as most elements' outer s, or in no orbital, as between the atoms. Most metals' empty p shells aren't projected on, so their neighbours' counts and shares take in part of that weight.", "The remaining notes are on the crystal's structure and ground state.", "r²SCAN puts the magnetic metals Cr, Fe and Co too low in energy beside many of their compounds, so one that has been made can seem unstable, most of all where that element is among its competing phases.", "r²SCAN can give a metal moments that are too large, or that the real one lacks, and can choose the wrong order."], "structure": {"cell": {"a": 2.823, "c": 5.518}, "sites": [["Co", "2g", 0, 0, 0.2575], ["Fe", "1c", 0.5, 0.5, 0], ["Si", "1d", 0.5, 0.5, 0.5]], "relaxed_in": "r²SCAN", "starting_structure": "a calculated one from the Alexandria database"}, "values": {"filled_shells": {"Co 3d": {"electrons_per_atom": 7.9, "centre_eV": -2.97, "lower_mark_eV": -5.3, "upper_mark_eV": -1.4}, "Fe 3d": {"electrons_per_atom": 6.6, "centre_eV": -3.95, "lower_mark_eV": -5.9, "upper_mark_eV": -2.1}, "Si 3p": {"electrons_per_atom": 3.1, "centre_eV": -5.56, "lower_mark_eV": -9.4, "upper_mark_eV": -2.0}}, "states_at_the_fermi_level_per_eV_per_atom": 0.39, "mean_states_per_eV_per_atom_in_ranges_from_the_fermi_level": {"−1.5 to 0 eV": 0.44, "−0.3 to 0 eV": 0.26, "0 to 0.3 eV": 0.56, "0 to 1.5 eV": 0.97}, "shares_at_the_fermi_level_percent": {"Fe 3d": 40, "Co 3d": 34, "Si 3p": 9, "the rest": 17}, "states_at_the_fermi_level_per_eV_per_atom_of_its_element": {"Co 3d": 0.27, "Fe 3d": 0.62, "Si 3p": 0.15}}, "ground_state": {"method": "r²SCAN", "program": "our DFT code", "energy_above_hull_meV_per_atom": 114, "magnetic_order": "ferromagnetic"}, "notes_on_the_results": {"notes": ["Within 1.5 eV of the Fermi level the density of states, per eV and atom and averaged over about 0.1 eV, is highest (1.71) at +0.90 eV. It stays above half of that from +0.48 to +1.38 eV. Within 1.5 eV of the Fermi level it is lowest (0.18) at −0.35 eV.", "The remaining notes are on the crystal's structure and ground state.", "The crystal lies 114 meV per atom above another structure of this formula, one from the Materials Project in space group Fm-3m."]}, "run_times": {"this_property": ["Our DFT code, r²SCAN single point with density of states (4 atoms, 1,183 k-points, 6,348-point k-mesh for the density of states, spin-polarised): 38 s on 4 vCPUs (AMD EPYC)."]}}